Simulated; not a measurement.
{"formula": "Sr5BiAs2", "space_group": "I4/mcm", "property": "electric field gradients and quadrupole couplings", "method": {"name": "r²SCAN+rVV10", "program": "dft", "known_error": "In our tests on 74 crystals, none a known magnet or with a U, 83 quadrupole couplings lay typically 10% from the measured ones, but small ones can be far off, and in four salts with nearly degenerate d orbitals Fe's Mössbauer splittings were mostly 1.6 to 3 times too large."}, "notes": ["The gradients are for atoms at rest. Vzz is the tensor's principal value of largest size. A coupling is the size of eQVzz/h, for the isotope's tabulated quadrupole moment Q (Stone, IAEA, INDC(NDS)-0833, 2021, and for Bi arXiv:2503.19488). A site's number counts its element's sites in the structure's order. The gradients are calculated with harder PAW data than usual, which can change the gradients at elements other than Bi by about a tenth.", "Spin–orbit coupling is left out, which can move the gradients at and beside Bi. In our tests it moved some heavy elements' by next to nothing, and Bi's in Bi₂Se₃ by over half.", "The gradients are those of the magnetic state, whose order, uneven filling of the orbitals or slight distortion can give a site a gradient or an asymmetry that the structure's symmetry forbids. Where it makes a site's atoms differ, the largest is given. An NQR line leaves out the hyperfine field of that order, which would split it.", "The remaining notes are on the crystal's structure and ground state.", "Without spin–orbit coupling, the gap in r²SCAN+rVV10 of a compound of Pb, Bi or Po can be far wider than the real one, as it is in PbTe and Bi₂Te₃.", "r²SCAN+rVV10 can choose the wrong magnetic order, or give one to a crystal that really has none."], "caution": "The crystal's structure or ground state is in some doubt; see the notes after the results.", "structure": {"cell": {"a": 8.579, "c": 14.663}, "sites": [["Sr", "4c", 0, 0, 0], ["Sr", "16l", 0.1512, 0.6512, 0.1335], ["Bi", "4a", 0, 0, 0.25], ["As", "8h", 0.3433, 0.8433, 0]], "relaxed_in": "r²SCAN+rVV10", "starting_structure": "a guess, made by putting other elements into another crystal's structure, and relaxing or resizing it with learned potentials"}, "values": {"sites": {"Sr1": {"Vzz_1e21_V_per_m2": 6.13, "asymmetry": 0.0, "isotope": "87Sr", "quadrupole_coupling_size_MHz": 45.2, "highest_NQR_line_MHz": 7.53}, "Sr2": {"Vzz_1e21_V_per_m2": -2.44, "asymmetry": 0.0, "isotope": "87Sr", "quadrupole_coupling_size_MHz": 18.0, "highest_NQR_line_MHz": 3.0}, "Bi": {"Vzz_1e21_V_per_m2": -7.93, "asymmetry": 0.0, "Vzz_axis": "along c (towards a neighbouring Sr)", "isotope": "209Bi", "quadrupole_coupling_size_MHz": 80.9, "highest_NQR_line_MHz": 13.5}, "As": {"Vzz_1e21_V_per_m2": -4.35, "asymmetry": 0.38, "isotope": "75As", "quadrupole_coupling_size_MHz": 32.7, "highest_NQR_line_MHz": 16.8}}}, "ground_state": {"method": "r²SCAN+rVV10", "program": "dft", "energy_above_hull_meV_per_atom": 0, "magnetic_order": "ferromagnetic", "kind_of_order_is_decided_in_this_method": false}, "notes_on_the_results": {"notes": ["By Löwdin's projections, Bi's p orbital along the axis of Vzz holds 1.33 electrons, and the two across it 1.32 each on average. These counts move charge from anions to cations, so they compare only between sites with like neighbours, and to about 0.03 electron. In our tests an imbalance of under 0.2 electron followed the gradient poorly.", "The remaining notes are on the crystal's structure and ground state.", "The magnetic order is undecided, since a rougher run with opposed spins, which are slight within the atomic spheres, ended near or below parallel spins and wasn't followed up."]}, "run_times": {"this_property": ["r²SCAN+rVV10 single point with electric field gradients (16 atoms, 75 k-points, spin-polarised, 800 eV cutoff): 57 s on 16 vCPUs (AMD EPYC).", "r²SCAN+rVV10 single point (16 atoms, 75 k-points, spin-polarised): 37 s on 16 vCPUs (AMD EPYC).", "Together these used 25 vCPU-minutes."]}}